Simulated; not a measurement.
{"formula": "Tl4CrI6", "space_group": "Cccm", "property": "orbital make-up of the electronic states", "method": {"name": "r²SCAN+U+rVV10 (U = 1 eV on Cr), with Löwdin's projections of the states", "program": "our DFT code", "known_error": "In our tests on eleven compounds of Cr to Ni, VASP's U, which acts on other orbitals than our DFT code's, gave the d states 1 to 9 points more of the valence edge, in one made the lowest empty state another band's, and moved the d states' centre up by up to 0.4 eV and the anion's p down by up to 0.6 in the five where those were compared, while another choice of orbitals often changes a share by 10 to 60% of itself."}, "notes": ["Our DFT code projects the states on free atoms' orbitals, made orthogonal by Löwdin's method, and our own script averages over energy, so counts and shares are approximate.", "A shell's centre is the mean energy of the middle 80% of its filled states, over all its element's atoms, and its marks are the means around their 10% and 90% points. Its count includes its share of the bonds, so a formally empty shell has one too.", "Energies are from the valence-band top, and states are counted down to −17 eV. A shell may have gaps between its marks, so its centre is a mean and needn't be a level. Weight in a distant band can pull a mark far out, and the centre too.", "The U lowers the filled states of the shell that it acts on and raises the empty ones, so these figures depend on its size.", "The shares of the highest filled and the lowest empty state are means over any states that are degenerate with them. Those within 0.3 eV can differ, since a flatter band nearby can outweigh that state.", "The rest of the states lies in shells that aren't named, such as most elements' outer s, or in no orbital, as between the atoms. Most metals' empty p shells aren't projected on, so their neighbours' counts and shares take in part of that weight.", "These states are calculated without spin–orbit coupling, which would split I 5p and Tl 6p.", "The remaining notes are on the crystal's structure and ground state.", "In our tests on five chlorides and bromides, the gap in r²SCAN with a U was up to 1.5 eV too narrow.", "r²SCAN+U+rVV10 can choose the wrong magnetic order, or give one to a crystal that really has none."], "caution": "The crystal's structure or ground state is in some doubt; see the notes after the results.", "values": {"filled_shells": {"Tl 6s": {"electrons_per_atom": 1.9, "centre_eV": -4.59, "lower_mark_eV": -5.8, "upper_mark_eV": -1.2}, "Tl 6p": {"electrons_per_atom": 1.0, "centre_eV": null, "lower_mark_eV": null, "upper_mark_eV": -1.4}, "Cr 3d": {"electrons_per_atom": 4.7, "centre_eV": -1.76, "lower_mark_eV": -3.2, "upper_mark_eV": -0.4}, "I 5p": {"electrons_per_atom": 5.3, "centre_eV": -2.1, "lower_mark_eV": -4.0, "upper_mark_eV": -1.0}}, "shares_within_0.3_eV_of_the_valence_band_top_percent": {"Cr 3d": 50, "I 5p": 45, "Tl 6p": 2, "Tl 6s": 1, "the rest": 3}, "shares_within_0.3_eV_of_the_conduction_band_bottom_percent": {"Cr 3d": 58, "I 5p": 34, "Tl 6p": 3, "the rest": 5}, "shares_of_the_highest_filled_state_percent": {"Cr 3d": 48, "I 5p": 47, "Tl 6p": 1, "Tl 6s": 1, "the rest": 3}, "shares_of_the_lowest_empty_state_percent": {"Cr 3d": 60, "I 5p": 29, "Tl 6p": 5, "the rest": 6}}, "structure": {"cell": {"a": 12.61, "b": 13.066, "c": 9.657}, "sites": [["Tl", "8g", 0.1475, 0, 0.25], ["Tl", "8h", 0, 0.3609, 0.25], ["Cr", "4e", 0.25, 0.25, 0], ["I", "8k", 0.25, 0.25, 0.2844], ["I", "8l", 0.0375, 0.1741, 0], ["I", "8l", 0.1651, 0.4836, 0]], "relaxed_in": "r²SCAN+U+rVV10 (U = 1 eV on Cr)", "starting_structure": "a measured one from the Crystallography Open Database"}, "ground_state": {"method": "r²SCAN+U+rVV10", "program": "our DFT code", "energy_above_hull_meV_per_atom": 0, "magnetic_order": "antiferromagnetic"}, "notes_on_the_results": {"notes": ["Part of Tl 6p lies far down, among the s bands, which pull its lower mark down to −12.5 eV, and can pull its centre too, which comes out at −4.22 eV, so neither is given as a value.", "The remaining notes are on the crystal's structure and ground state.", "The spins lie 7.9 Å or more apart and hardly couple, so they would be paramagnetic at all but the lowest temperatures.", "The electrons with a U may settle in several states, and this is the lowest that a search found in this cell."]}, "run_times": {"this_property": ["Our DFT code, r²SCAN+U+rVV10 single point with density of states (44 atoms, 3×3×3 k-mesh, 150-point k-mesh for the density of states, spin-polarised): 30 min on 16 vCPUs (AMD EPYC)."]}}